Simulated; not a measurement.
{"series": "Rh(MeCp)(chd)* + H* → Rh(chd)* + MeCpH* (MeCpH is 1-methylcyclopentadiene, C6H8) (MeCp is methylcyclopentadienyl, C6H7) (chd is 1,3-cyclohexadiene, C6H8) on Rh(211)", "what_changes": "the layer that covers the face", "about": "These values are gathered from the members' own records, and the series may have further members that aren't given here. A pair of members is compared in the methods that have both. The methods disagree on it if two put it in opposite orders, each by more than any stated margin, and it's otherwise too close to tell if one is within that margin. Signs are counted likewise. A percentage is null where the mean size is within the margin. Agreement between methods doesn't show that they're right.", "quantities": [{"quantity": "the top above the reactants, in eV", "methods_and_checks": ["Plane-wave PAW DFT. rev-vdW-DF2 made the structures and vibrations, from starts that learned potentials proposed, and r²SCAN+rVV10, optB88-vdW and RPBE are single points on those structures. optB88-vdW is close kin to rev-vdW-DF2, so their agreement shows little. RPBE has no dispersion, so it binds large fragments too weakly, to the slab and to each other. A star marks what is adsorbed. Energies are electronic, with no zero-point energy unless they say so. PET-MAD ran with D3 dispersion. A covered cell keeps its whole layer, and no barrier to getting through that is counted. Against 15 barriers of small molecules on Ru, Rh, Ir and NiAl, derived from measurements (three are those of functionals that match molecular beams, one of them RPBE), the mean absolute error was 0.41 eV (46% of the mean size) in rev-vdW-DF2, 0.50 (55%) in r²SCAN+rVV10, 0.35 (39%) in optB88-vdW and 0.16 (18%) in RPBE. On average rev-vdW-DF2 put the 7 from the gas 0.56 eV (77%) too low, the 5 splittings on the surface 0.29 eV (31%) too low and the 3 recombinations 0.28 eV (22%) too high. In rev-vdW-DF2, 29 differences between them of over 0.2 eV (0.87 on average) were 58% off, and 86% had the right sign. So rev-vdW-DF2 missed our pass mark (0.2 eV and 25%, with differences under 50% off and 85% right in sign). RPBE met it. Trends between faces are barely tested. No measured case had a halogen, a precursor or a large ligand, or was on Mo or a silicide. That check is of clean faces. Among spectators only two values were checked, water's binding among O on Ru and CO's barrier to burning among O on Rh (with 0.44 of a layer, against the measured 0.5), and the mean absolute error was 0.18 eV (20% of the mean size) in rev-vdW-DF2, 0.33 (37%) in r²SCAN+rVV10, 0.18 (21%) in optB88-vdW and 0.27 (30%) in RPBE. These are too few for a pass."], "members": [{"member": "none", "rev-vdW-DF2": 1.21, "r²SCAN+rVV10": 1.38, "optB88-vdW": 1.24, "RPBE": 0.94}, {"member": "H*, 20 in the cell, or 11.2 a nm²", "note": "On the lowest proposed path DFT couldn't converge this step's saddle, so the barrier is only an estimate, which may be too high or too low. Its own record lists doubts.", "r²SCAN+rVV10": 1.21, "optB88-vdW": 1.15, "RPBE": 0.96}]}]}